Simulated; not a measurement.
{"formula": "Na2PtTeO6", "space_group": "P-31c", "property": "refractive index and optical absorption", "method": {"name": "r²SCAN by independent particles, moved to HSE06's gap, without excitons, local fields, phonons or spin–orbit coupling", "program": "dft", "known_error": "In our tests on 54 crystals with direct gaps over 1.2 eV, it missed the refractive index measured below the gap by 3% on average, while Abbe numbers were about a quarter too high, and absorption near the edge was often only half the measured."}, "notes": ["If p, d or f levels of Pt and Te form a band edge, spin–orbit coupling mixes them, which can brighten a weak or forbidden transition, though not one that parity forbids.", "If this gap lies between the filled and the empty d levels of Pt, excitations within that shell can absorb light far below it.", "The onsets share the error of HSE06's gap. We have no test on such crystals, and in our tests on nine compounds of Pd, Pt or Ir without moments, none an oxide, fluoride or chloride, HSE06 missed the measured gap by 0.3 eV on average, either way.", "Coordinates of k are in the reciprocal axes of the conventional cell.", "The remaining notes are on the crystal's structure and ground state.", "In our tests on compounds of Rh, Ir, Pd, Pt or Au with oxygen or a halogen, the gap in r²SCAN was typically 30 to 50% narrower than HSE06's, which may itself be too wide."], "caution": "Some of these results are doubtful; see the notes after them.", "values": {"refractive_index_at_long_wavelengths": 1.99, "electronic_permittivity": 3.98, "refractive_index_at_589_nm": 2.05, "refractive_index_at_589_nm_by_polarisation": {"across c": 2.12, "along c": 1.91}, "birefringence_at_long_wavelengths": 0.182, "birefringence_at_589_nm": 0.208, "abbe_number": 25, "onset_of_direct_absorption_at_1_per_μm_eV": 4.14, "onset_above_band_gap_eV": 0.14, "onset_of_direct_absorption_at_10_per_μm_eV": 4.43, "direct_absorption_at_589_nm_per_μm": 0, "efficiency_of_an_ideal_solar_cell_0.5_μm_thick_by_direct_absorption_percent": 0.0}, "structure": {"cell": {"a": 5.258, "c": 10.469}, "sites": [["Na", "4f", "1/3", "2/3", 0.5356], ["Pt", "2c", "1/3", "2/3", 0.25], ["Te", "2a", 0, 0, 0.25], ["O", "12i", 0.0337, 0.3251, 0.1462]], "relaxed_in": "r²SCAN", "starting_structure": "a guess, made by putting other elements into another crystal's structure, and relaxing or resizing it with learned potentials"}, "ground_state": {"method": "r²SCAN", "program": "dft", "energy_above_hull_meV_per_atom": 0, "magnetic_order": "none"}, "notes_on_the_results": {"notes": ["Every transition is moved up by 1.31 eV, which makes the least direct gap 4.00 eV, as in HSE06. That is also its band gap.", "The transition across r²SCAN's least direct gap, at a point near k = (0.66, −0.33, 0.28), is forbidden or nearly so: its Kane energy 2|p|²/m is under 0.01 eV. The first transition at that point whose mean Kane energy is 1 eV or more lies 2.00 eV higher.", "The polarisations' onsets lie close together: their spread, from where one reaches 1 per μm to where all do, is 0.08 eV.", "Up to 11 eV, the mean ε₂, smoothed by 0.1 eV, has peaks of 2.1 at 4.8 eV, 5.3 at 6.6 eV, 6.1 at 7.1 eV and 2.6 at 8.8 eV.", "Spin–orbit coupling, which is left out, narrows the least direct gap by 0.10 eV, and may move the onsets by as much."]}, "run_times": {"this_property": ["HSE06 single point with band energies (20 atoms, 48 k-points, bands at 3 k-points): 24 s on 16 vCPUs (AMD EPYC).", "r²SCAN single point with independent-particle optics (20 atoms, 75 k-points, 154 bands, k·p interpolation between the k-points): 70 s on 4 vCPUs (Intel Xeon).", "r²SCAN single point with independent-particle optics (20 atoms, 75 k-points, 1 k-point for the optics, 41 empty bands): 16 s on 4 vCPUs (AMD EPYC).", "Together these used 12 vCPU-minutes."]}}